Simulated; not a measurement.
{"formula": "Fe2Ni6Cu", "space_group": "C2/m", "property": "relaxed structure and formation energy", "method": {"name": "r²SCAN", "program": "dft", "known_error": "On magnetic metals in our tests, it missed measured formation enthalpies by 0.08 eV per atom and volumes by 2% on average. Its competing phases and elements may have used any of our builds. Put on one zero, their energies agreed within 0.13 meV per atom in nine of ten, but about one magnetic run in fifty ended in another state."}, "notes": ["A learned potential took the relaxation's first steps, and DFT finished it. No distortion of lower symmetry was looked for, except any that an order of spins or orbitals brings, so the crystal may be unstable against one.", "The hull is built from a list of measured and predicted phases of these elements, in the same method. Most of those were relaxed by a learned potential and then loosely by DFT, which in a few left the potential's cell as it was.", "In our tests the cohesive energies of 22 transition metals missed by 0.4 eV per atom on average, and a compound carries its elements' errors in proportion.", "The states at the Fermi level are averaged over about 0.1 eV.", "A label such as Ni1 counts that element's sites, in the structure's order.", "The formation energy is relative to ferromagnetic bcc Fe, ferromagnetic fcc Ni and fcc Cu.", "Our list of phases has no other structure of this formula, so none was compared.", "r²SCAN puts the magnetic metals Cr, Fe and Co too low in energy beside many of their compounds, so one that has been made can seem unstable, most of all where that element is among its competing phases. In our tests, the formation energies of CoSb, Co₂P, Zr₂Co, HfCo₂, FeGe, FeSi and Cr₃Si lay about 0.1 to 0.2 eV per atom above measured ones, but those of Pt's alloys with Cr or Fe (CrPt₃, FePt, FePt₃ and Fe₃Pt) lay about as far below.", "r²SCAN can give a metal moments that are too large, or that the real one lacks, and can choose the wrong order."], "structure": {"cell": {"a": 7.775, "b": 3.554, "c": 7.429, "beta": 107.12}, "sites": [["Fe", "4i", 0.3277, 0, 0.7752], ["Ni", "4i", 0.0028, 0, 0.3366], ["Ni", "4i", 0.3351, 0, 0.4468], ["Ni", "4i", 0.3356, 0, 0.1127], ["Cu", "2a", 0, 0, 0]], "relaxed_in": "r²SCAN", "before_relaxation": {"source": "a calculated one from the Alexandria database", "space_group": "C2/m", "cell": {"a": 7.881, "b": 3.564, "c": 7.508, "beta": 107.56}, "sites": [["Fe", "4i", 0.3277, 0, 0.7734], ["Ni", "4i", 0.0018, 0, 0.3351], ["Ni", "4i", 0.3342, 0, 0.4454], ["Ni", "4i", 0.3351, 0, 0.112], ["Cu", "2a", 0, 0, 0]]}}, "values": {"formation_energy_eV_per_atom": -0.056, "energy_above_hull_meV_per_atom": 60, "cohesive_energy_eV_per_atom": 4.63, "band_gap_eV": 0.0, "states_at_fermi_level_per_eV_per_atom": 0.69, "unenhanced_sommerfeld_coefficient_mJ_per_K2_per_mol_of_atoms": 1.62, "density_g_per_cm3": 8.93, "volume_Å3_per_atom": 10.9, "magnetic_order": "ferromagnetic", "kind_of_order_is_decided_in_this_method": true, "net_moment_μB_per_formula_unit": 9.95, "dimensions_of_bonding": 3, "is_polar": false, "nearest_neighbours_Å": {"Ni–Ni": 2.44, "Fe–Ni": 2.46, "Ni–Cu": 2.47}, "neighbours": {"Fe": "10 Ni at 2.46 to 2.50 Å and 2 Cu at 2.53 Å [cuboctahedron]", "Ni1": "8 Ni at 2.44 to 2.52 Å, 3 Fe (1 at 2.46 and 2 at 2.50 Å) and 1 Cu at 2.49 Å [cuboctahedron]", "Ni2": "9 Ni (1 at 2.45, 1 at 2.47 and 7 at 2.48 Å) and 3 Fe (1 at 2.46 and 2 at 2.50 Å) [cuboctahedron]", "Ni3": "4 Fe (2 at 2.47, 1 at 2.49 and 1 at 2.50 Å), 3 Cu (2 at 2.47 and 1 at 2.49 Å) and 5 Ni (1 at 2.48, 2 at 2.52 and 2 at 2.53 Å) [cuboctahedron]", "Cu": "8 Ni (4 at 2.47 and 4 at 2.49 Å) and 4 Fe at 2.53 Å [cuboctahedron]"}, "shortest_distances_of_other_pairs_Å": {"Fe–Fe": 3.55, "Cu–Cu": 3.55}, "lowest_mixture_of_other_formulas": [{"formula": "FeNi3", "space_group": "Pm-3m", "share_of_atoms": 0.889, "formation_energy_eV_per_atom": -0.13, "structure_is_from": "the Materials Project"}, {"formula": "Cu", "share_of_atoms": 0.111}], "energy_above_that_mixture_meV_per_atom": 60}, "run_times": {"relaxation_and_ground_state": ["The learned potential PET-OMat, first guess at the structure, which DFT may not use (9 atoms): 13 s on 4 vCPUs (AMD EPYC).", "r²SCAN single point, 5 runs (9 atoms): from 11 s (320 k-points, light settings) to 30 s (320 k-points, spin-polarised, light settings) on 4 vCPUs (AMD EPYC), summing to 1.7 min.", "r²SCAN single point, 15 runs (spin-polarised): from 10 s (9 atoms, 384 k-points, light settings) to 47 s (36 atoms, 100 k-points, light settings) on 16 vCPUs, summing to 6.1 min.", "r²SCAN relaxation, 3 runs (spin-polarised): from 20 s (9 atoms, 384 k-points, 5 steps) to 40 s (18 atoms, 192 k-points, 5 steps) on 16 vCPUs (AMD EPYC), summing to 94 s.", "r²SCAN single point with band energies, 2 runs (9 atoms, 960 k-points, spin-polarised): 36 s (bands at 297 k-points) and 38 s (bands at 296 k-points) on 16 vCPUs (AMD EPYC).", "Together these used 2.5 vCPU-hours."]}}